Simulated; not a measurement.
{"formula": "PdV2O6", "space_group": "C2/c", "property": "spin–orbit splittings at the band edges", "method": {"name": "r²SCAN with spin–orbit coupling", "program": "dft", "known_error": "In our tests on 11 semiconductors with no atom heavier than tellurium, r²SCAN's split-off energies were typically 5% under the measured ones (in Carrier and Wei, arXiv:cond-mat/0403409), while its gaps are usually too narrow, and its spin splittings have had only one test against measurement (Sakano et al., arXiv:1205.3005)."}, "notes": ["The bands, and so the gap, were made self-consistent with spin–orbit coupling, with no atom moved.", "The crystal has an inversion, which with time reversal keeps every level twofold, so no band's spins are split."], "caution": "The crystal's structure or ground state is in some doubt; see the notes after the results.", "structure": {"cell": {"a": 10.116, "b": 8.434, "c": 5.916, "beta": 96.75}, "sites": [["Pd", "4e", 0, 0.0607, 0.25], ["V", "8f", 0.1991, 0.4038, 0.2287], ["O", "8f", 0.1351, 0.1081, 0.7385], ["O", "8f", 0.1426, 0.2191, 0.2374], ["O", "8f", 0.1453, 0.4905, 0.9598]], "relaxed_in": "r²SCAN", "starting_structure": "a calculated one from the Alexandria database"}, "values": {"r²SCAN_gap_without_the_coupling_eV": 0.8, "r²SCAN_gap_with_the_coupling_eV": 0.78, "valence_top_at": "Γ", "conduction_bottom_at": "Γ", "valence_spin_splitting_meV": 0, "valence_spin_splitting_coefficient_α_eV_Å": 0, "conduction_spin_splitting_meV": 0, "conduction_spin_splitting_coefficient_α_eV_Å": 0}, "ground_state": {"method": "r²SCAN", "program": "dft", "energy_above_hull_meV_per_atom": 19, "magnetic_order": "none"}, "notes_on_the_results": {"notes": ["Without the coupling, neither edge is a threefold level that lies clear of the other bands, so no split-off energy is given.", "The remaining notes are on the crystal's structure and ground state.", "Learned potentials relaxed some other structures of this formula and put them higher, and DFT didn't calculate them, so one may still be lower.", "In our tests on compounds of Rh, Ir, Pd, Pt or Au with oxygen or a halogen, so narrow a gap in r²SCAN was typically 45 to 65% narrower than HSE06's, which may itself be too wide."]}, "run_times": {"this_property": ["r²SCAN+SOC single point with band energies (18 atoms, 64 k-points, with a search for the band edges over many further k-points): 22 s on 16 vCPUs (AMD EPYC)."]}}